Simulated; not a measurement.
{"formula": "MgS", "space_group": "Fm-3m", "property": "the thermal expansion, the Grüneisen parameter, and the volume and bulk modulus when warm", "method": {"name": "quasi-harmonic phonons, starting from the crystal as relaxed in r²SCAN", "program": "The DFT code; the learned potential PET-OMAD; the learned potential PET-MAD; the learned potential PET-OMat", "settings": {"functional": "PBEsol", "axes": false}, "run_in": "PBEsol", "by_quantity": ["bulk modulus: PBEsol, Reuss's bound at 300 K, on the crystal relaxed again in that", "Grüneisen parameter, linear thermal expansion: PBEsol, quasi-harmonic to first order, at 300 K, on the crystal relaxed again in that", "heat capacity: PBEsol, quasi-harmonic to first order, at constant pressure, with the electrons' part, if any, at 300 K, on the crystal relaxed again in that", "mean linear thermal expansion: PBEsol, quasi-harmonic to first order, on the crystal relaxed again in that"], "in_general": "Phonons at a few wavevectors are calculated with the crystal pulled and pushed, after relaxing it in the chosen functional. Grüneisen's relation gives the expansion, at the volume of 0 K. Further anharmonicity and magnetic disorder are left out. For 50 simple crystals at 300 K, PBEsol and r²SCAN were typically 5–10% off measurement, and one time in ten a quarter off (Adachi, 2009; Corruccini and Gniewek, 1961; others). The DFT code gives the forces and stresses. Our own scripts take the compliance and the phonons by finite differences, and sum over the modes. Learned potentials, on structures that they relaxed, usually guide the choice of wavevectors and swelling.", "caveats": ["Learned potentials only chose its wavevectors and screened its stability.", "Here the full approximation takes each frequency as a straight line in the strain. In our test on seven cubic crystals, a fifth to a third of its rise over the first-order value came from that simplification.", "This first-order formula was chosen here over the full quasi-harmonic one because it matched measured expansions better, and this crystal may have been among those compared."]}, "caution": "Some of these results are doubtful; see the notes after them.", "values": {"mean_linear_thermal_expansion_at_300_K_by_PBEsol_in_10⁻⁶/K": 15.9, "mean_linear_thermal_expansion_from_300_to_1000_K_by_PBEsol_in_10⁻⁶/K": 17.1, "mean_Grüneisen_parameter_at_300_K_by_PBEsol": 1.7, "thermal_pressure_coefficient_at_300_K_by_PBEsol_in_MPa/K": 3.63, "Reuss_bulk_modulus_at_300_K_by_PBEsol_in_GPa": "73.6 (and 78.2 at 0 K without vibrations)", "heat_capacity_at_constant_pressure_at_300_K_by_PBEsol_in_J/(K·mol_of_atoms)": 23.1, "volume_at_300_K_with_vibrations_by_PBEsol_in_Å³_per_atom": "17.71 (and 17.40 without them)", "mean_linear_thermal_expansion_at_300_K_in_the_full_quasi-harmonic_approximation_by_PBEsol_in_10⁻⁶/K": 17.2, "share_of_the_positive_part_of_the_expansion_at_300_K_that_modes_with_a_negative_Grüneisen_parameter_cancel_by_PBEsol_in_%": 0}, "structure": {"cell": {"a": 5.204}, "sites": [["Mg", "4a", 0, 0, 0], ["S", "4b", 0.5, 0.5, 0.5]], "relaxed_in": "r²SCAN", "starting_structure": "a measured one from the Crystallography Open Database"}, "notes_on_the_results": {"notes": ["Thermal expansion, quasi-harmonic to first order, in the DFT code with PBEsol, after relaxing the crystal again in that method, to 17.40 Å³ per atom. The phonons are frozen waves at 2 special wavevectors, in supercells of up to 8 atoms, with the crystal pulled and pushed by up to 0.8%. The wavevectors were chosen by the learned potentials PET-OMAD and PET-MAD, which give 19.2 and 14.5 × 10⁻⁶/K for the mean coefficient, on structures that the potentials relaxed and DFT didn't. In our tests such a set typically missed a denser one's mean coefficient by 1%, and one time in ten by 4%.", "At 300 K the mean linear coefficient is 15.9 × 10⁻⁶/K. The mean coefficient is 8.0 at 100 K, 14.1 at 200 K, 16.6 at 400 K, 17.0 at 500 K, 17.3 at 700 K and 17.5 at 1000 K, and averages 17.1 from 300 to 1000 K. By 1300 K its mean length has changed by over 1.7%, beyond which this first-order theory isn't trusted. At face value, and if the crystal stays solid, it gives 17.5 at 1300 K. The modes and the stiffness are kept as at 0 K, so a real crystal's coefficient usually rises further when hot.", "At 300 K the coefficient is the mean Grüneisen parameter, 1.70, times the heat capacity, 2.14 J/(K cm³), over three times the bulk modulus, 75.9 GPa by Reuss's bound, all at the volume that zero-point motion gives at 0 K. The first two multiply to the thermal pressure coefficient, by which the pressure rises at fixed volume: 3.63 MPa/K. The full quasi-harmonic approximation, which lets the crystal soften as it swells, gives 17.2 × 10⁻⁶/K, and in insulators tends to overshoot. Here the full approximation takes each frequency as a straight line in the strain. In our test on seven cubic crystals, a fifth to a third of its rise over the first-order value came from that simplification.", "The lowest third of the modes, at 152 cm⁻¹ on average and with 60% of their kinetic energy on Mg, have a Grüneisen parameter of 1.35, and add 4.5 × 10⁻⁶/K to the mean coefficient. For the middle third (223 cm⁻¹, 63% on S) those are 1.84 and 5.8, and for the highest (291 cm⁻¹, 53% on Mg) 1.94 and 5.7. In our test, a finer set of wavevectors typically moved such a parameter by under 0.1, but by up to 0.4, and a frequency by up to 6%. No mode at these wavevectors has a negative Grüneisen parameter.", "Zero-point motion changes the static crystal's volume by +0.86%, and warming to 300 K by a further +0.89%, which makes 17.71 Å³ per atom. That takes the bulk modulus from the static crystal's 78.2 GPa to 73.6. The heat capacity at 300 K is 22.6 J/(K·mol of atoms) at constant volume, and 23.1 at constant pressure.", "The calculated modes' frequencies follow, in cm⁻¹ at the volume of 0 K, with each one's Grüneisen parameter under an even pressure in brackets. At q = (1/4, 1/4, 1/4), which stands for 25.0% of the zone: 2 × 113 (1.98), 191 (1.15), 2 × 228 (2.70), 385 (1.06). At q = (3/4, 1/4, 1/4), which stands for 75.0% of the zone: 149 (0.99), 182 (1.28), 221 (0.93), 238 (2.71), 270 (2.25), 298 (1.61). Here q is in the reciprocal axes of the conventional cell.", "In DFT the crystal is stable at the wavevectors that were calculated, near the volume that zero-point motion gives it, and hasn't been tested elsewhere. It is stable throughout the zone in the learned potentials PET-OMAD, PET-MAD and PET-OMat, on structures that the potentials relaxed and DFT didn't. Left out are defects, melting and other changes of phase, and any anharmonicity beyond the modes' shift with strain."], "on_the_method": {"caveats": ["The wavevectors were chosen by the learned potentials PET-OMAD and PET-MAD, which give 19.2 and 14.5 × 10⁻⁶/K for the mean coefficient, on structures that the potentials relaxed and DFT didn't. In our tests such a set typically missed a denser one's mean coefficient by 1%, and one time in ten by 4%.", "For the middle third (223 cm⁻¹, 63% on S) those are 1.84 and 5.8, and for the highest (291 cm⁻¹, 53% on Mg) 1.94 and 5.7. In our test, a finer set of wavevectors typically moved such a parameter by under 0.1, but by up to 0.4, and a frequency by up to 6%."]}}, "run_times": {"this_calculation": ["PBEsol single point, 14 runs: from 1 s (2 atoms, 6×6×6 k-mesh) to 16 s (8 atoms, 120 k-points) on 4 vCPUs, summing to 62 s.", "PBEsol relaxation (2 atoms, 6×6×6 k-mesh, 4 steps): 5 s on 4 vCPUs (Intel Xeon).", "The learned potential PET-OMAD, relaxation, and quasi-harmonic phonons in supercells (2-atom unit cell): 35 s on 4 vCPUs (AMD EPYC).", "The learned potential PET-MAD, relaxation, and quasi-harmonic phonons in supercells (2-atom unit cell): 42 s on 4 vCPUs (AMD EPYC).", "The learned potential PET-OMat, relaxation, and quasi-harmonic phonons in supercells (2-atom unit cell): 33 s on 4 vCPUs (AMD EPYC).", "Together these used 12 vCPU-minutes."]}}